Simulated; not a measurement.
{"formula": "BaCu2V2O8", "space_group": "I-42d", "property": "electric field gradients and quadrupole couplings", "method": {"name": "r²SCAN+U (U = 3 eV on Cu and 1 eV on V)", "program": "dft", "known_error": "In our tests on 74 crystals, none a known magnet or with a U, 83 quadrupole couplings lay typically 10% from the measured ones, but small ones can be far off, and in four salts with nearly degenerate d orbitals Fe's Mössbauer splittings were mostly 1.6 to 3 times too large."}, "notes": ["The gradients are for atoms at rest. Vzz is the tensor's principal value of largest size. A coupling is the size of eQVzz/h, for the isotope's tabulated quadrupole moment Q (Stone, IAEA, INDC(NDS)-0833, 2021). A site's number counts its element's sites in the structure's order.", "The gradients are those of the magnetic state, whose order, uneven filling of the orbitals or slight distortion can give a site a gradient or an asymmetry that the structure's symmetry forbids. Where it makes a site's atoms differ, the largest is given. An NQR line leaves out the hyperfine field of that order, which would split it.", "The remaining notes are on the crystal's structure and ground state.", "In our tests on ten oxides and oxychlorides of divalent Cu, the gap in r²SCAN with a U missed measured ones by 0.4 eV on average, and was from 1.0 too narrow to 0.4 too wide.", "r²SCAN+U can choose the wrong magnetic order, or give one to a crystal that really has none."], "caution": "Some of these results are doubtful; see the notes after them.", "structure": {"cell": {"a": 12.819, "c": 8.121}, "sites": [["Ba", "4a", 0, 0, 0], ["Ba", "4b", 0, 0, 0.5], ["Cu", "16e", 0.1583, 0.1755, 0.2564], ["V", "8d", 0.4461, 0.25, 0.125], ["V", "8d", 0.9028, 0.25, 0.125], ["O", "16e", 0.0199, 0.6628, 0.0322], ["O", "16e", 0.0226, 0.6599, 0.5246], ["O", "16e", 0.1304, 0.1825, 0.4895], ["O", "16e", 0.172, 0.677, 0.268]], "relaxed_in": "r²SCAN+U (U = 3 eV on Cu and 1 eV on V)", "starting_structure": "a measured one from the Crystallography Open Database"}, "values": {"sites": {"Ba1": {"Vzz_1e21_V_per_m2": -2.66, "asymmetry": 0.0, "isotope": "137Ba", "quadrupole_coupling_size_MHz": 15.2, "highest_NQR_line_MHz": 7.59}, "Ba2": {"Vzz_1e21_V_per_m2": 4.13, "asymmetry": 0.0, "isotope": "137Ba", "quadrupole_coupling_size_MHz": 23.6, "highest_NQR_line_MHz": 11.8}, "Cu": {"Vzz_1e21_V_per_m2": -17.2, "asymmetry": 0.13, "Vzz_axis": "at 89° to its shortest bond (to O)", "isotope": "63Cu", "quadrupole_coupling_size_MHz": 91.6, "highest_NQR_line_MHz": 45.9}, "V1": {"Vzz_1e21_V_per_m2": -1.79, "asymmetry": 0.5, "isotope": "51V", "quadrupole_coupling_size_MHz": 2.25, "highest_NQR_line_MHz": 0.471}, "V2": {"Vzz_1e21_V_per_m2": -2.94, "asymmetry": 0.05, "isotope": "51V", "quadrupole_coupling_size_MHz": 3.7, "highest_NQR_line_MHz": 0.792}, "O1": {"Vzz_1e21_V_per_m2": 1.78, "asymmetry": 0.88, "isotope": "17O", "quadrupole_coupling_size_MHz": 1.1, "highest_NQR_line_MHz": 0.297}, "O2": {"Vzz_1e21_V_per_m2": 4.02, "asymmetry": 0.51, "isotope": "17O", "quadrupole_coupling_size_MHz": 2.49, "highest_NQR_line_MHz": 0.714}, "O3": {"Vzz_1e21_V_per_m2": 4.66, "asymmetry": 0.06, "isotope": "17O", "quadrupole_coupling_size_MHz": 2.89, "highest_NQR_line_MHz": 0.865}, "O4": {"Vzz_1e21_V_per_m2": -5.49, "asymmetry": 0.39, "isotope": "17O", "quadrupole_coupling_size_MHz": 3.4, "highest_NQR_line_MHz": 0.99}}}, "ground_state": {"method": "r²SCAN+U", "program": "dft", "energy_above_hull_meV_per_atom": 0, "magnetic_order": "antiferromagnetic"}, "notes_on_the_results": {"notes": ["Among the atoms of Cu, Vzz lies along 8 different directions.", "By Löwdin's projections, Cu's d orbitals hold 9.23 electrons, and dxy + dx²−y² − (dxz + dyz)/2 − dz² is −0.67, with z along the axis of Vzz. These counts move charge from anions to cations, so they compare only between sites with like neighbours, and to about 0.03 electron. A positive imbalance makes Vzz more positive, but uneven p orbitals, which aren't counted, often outweigh it.", "Where the asymmetry is near 1, Vzz's sign and axis say little.", "The remaining notes are on the crystal's structure and ground state.", "The electrons with a U may settle in several states, and this is the lowest that a search found in this cell."]}, "run_times": {"this_property": ["r²SCAN+U single point with electric field gradients (52 atoms, 81 k-points, spin-polarised): 7.0 min on 16 vCPUs (AMD EPYC).", "r²SCAN+U single point (52 atoms, 81 k-points, spin-polarised): 5.8 min on 16 vCPUs (AMD EPYC).", "Together these used 3.4 vCPU-hours."]}}